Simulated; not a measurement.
{"formula": "K2FeCl4", "space_group": "P2_1", "property": "orbital make-up of the electronic states", "method": {"name": "r²SCAN+U+rVV10 (U = 2.5 eV on Fe), with Löwdin's projections of the states", "program": "our DFT code", "known_error": "In our tests on eleven compounds of Cr to Ni, VASP's U, which acts on other orbitals than our DFT code's, gave the d states 1 to 9 points more of the valence edge, in one made the lowest empty state another band's, and moved the d states' centre up by up to 0.4 eV and the anion's p down by up to 0.6 in the five where those were compared, while another choice of orbitals often changes a share by 10 to 60% of itself."}, "notes": ["Our DFT code projects the states on free atoms' orbitals, made orthogonal by Löwdin's method, and our own script averages over energy, so counts and shares are approximate.", "A shell's centre is the mean energy of the middle 80% of its filled states, over all its element's atoms, and its marks are the means around their 10% and 90% points. Its count includes its share of the bonds, so a formally empty shell has one too.", "Energies are from the valence-band top, and states are counted down to −12 eV, or −17 for K 3p and Cl 3p. A shell may have gaps between its marks, so its centre is a mean and needn't be a level. Weight in a distant band can pull a mark far out, and the centre too.", "The U lowers the filled states of the shell that it acts on and raises the empty ones, so these figures depend on its size.", "The shares of the highest filled and the lowest empty state are means over any states that are degenerate with them. Those within 0.3 eV can differ, since a flatter band nearby can outweigh that state.", "The rest of the states lies in shells that aren't named, such as most elements' outer s, or in no orbital, as between the atoms. Most metals' empty p shells aren't projected on, so their neighbours' counts and shares take in part of that weight.", "The remaining notes are on the crystal's structure and ground state.", "In our tests on five chlorides and bromides, the gap in r²SCAN with a U was up to 1.5 eV too narrow.", "r²SCAN+U+rVV10 can choose the wrong magnetic order, or give one to a crystal that really has none.", "With a U, an order of the d orbitals can distort a crystal far more than it really does."], "caution": "The crystal's structure or ground state is in some doubt; see the notes after the results.", "values": {"filled_shells": {"K 3p": {"electrons_per_atom": 6.0, "centre_eV": -12.6, "lower_mark_eV": -12.7, "upper_mark_eV": -12.5}, "Fe 3d": {"electrons_per_atom": 6.2, "centre_eV": -3.65, "lower_mark_eV": -5.2, "upper_mark_eV": -0.5}, "Cl 3p": {"electrons_per_atom": 5.7, "centre_eV": -2.54, "lower_mark_eV": -4.0, "upper_mark_eV": -1.6}}, "shares_within_0.3_eV_of_the_valence_band_top_percent": {"Fe 3d": 78, "Cl 3p": 21, "the rest": 1}, "shares_within_0.3_eV_of_the_conduction_band_bottom_percent": {"Fe 3d": 89, "Cl 3p": 7, "the rest": 4}, "shares_of_the_highest_filled_state_percent": {"Fe 3d": 76, "Cl 3p": 23, "the rest": 1}, "shares_of_the_lowest_empty_state_percent": {"Fe 3d": 90, "Cl 3p": 6, "the rest": 4}}, "structure": {"cell": {"a": 7.003, "b": 7.019, "c": 8.488, "beta": 108.73}, "sites": [["K", "2a", 0.2092, 0, 0.0542], ["K", "2a", 0.2651, 0.9931, 0.5657], ["Fe", "2a", 0.2387, 0.522, 0.8035], ["Cl", "2a", 0.0079, 0.261, 0.2613], ["Cl", "2a", 0.0258, 0.2604, 0.7441], ["Cl", "2a", 0.4186, 0.5734, 0.0791], ["Cl", "2a", 0.4227, 0.5394, 0.6231]], "relaxed_in": "r²SCAN+U+rVV10 (U = 2.5 eV on Fe)", "starting_structure": "a calculated one from the Alexandria database"}, "ground_state": {"method": "r²SCAN+U+rVV10", "program": "our DFT code", "energy_above_hull_meV_per_atom": 41, "magnetic_order": "antiferromagnetic", "kind_of_order_is_decided_in_this_method": false}, "notes_on_the_results": {"notes": ["The highest energy at which K 3p holds most of the states is −12.44 eV, and the next band begins 7.15 eV above that.", "The remaining notes are on the crystal's structure and ground state.", "The crystal's relaxation began in space group P2_1/m with 14 atoms in the primitive cell, and didn't keep that symmetry.", "Another structure of this formula, one built by analogy with a form of K₂CoCl₄, in space group P2_1/c, lies 9 meV per atom below the crystal.", "The magnetic order is undecided, since the lowest states are too close to rank with confidence.", "The electrons with a U may settle in several states, and this is the lowest that a search found in this cell."]}, "run_times": {"this_property": ["Our DFT code, r²SCAN+U+rVV10 single point with density of states (14 atoms, 48 k-points, 504-point k-mesh for the density of states, spin-polarised): 5.7 min on 16 vCPUs (Intel Xeon)."]}}